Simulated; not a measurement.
{"formula": "Ca3MgS4", "space_group": "P4/mmm", "property": "dielectric response", "method": {"name": "r²SCAN perturbation theory, at 0 K", "program": "dft", "known_error": "In our tests against measurements, in r²SCAN, electronic permittivities of main-group and closed-shell compounds were typically 4% too high (65 crystals)."}, "notes": ["The indices and the reflectance, at normal incidence, hold well below the gap and above the vibrations, and the polarisability is by Clausius and Mossotti's relation. A single permittivity is a mean over directions, and the single index and the reflectance follow from the mean electronic permittivity. The principal indices are listed lowest first, and the birefringence is their spread.", "Tensors have x along a and y in the plane of a and b, and a Born tensor is that of the atom at its site's listed position, with a row for each direction of the field. An element's sites are numbered in the structure's order.", "The listed frequencies are harmonic, at Γ and transverse, with each degenerate set given once. Stability away from Γ wasn't calculated.", "The remaining notes are on the crystal's structure and ground state.", "The gap in r²SCAN is typically 20 to 30% too narrow, by our tests."], "caution": "Some of these results are doubtful; see the notes after them.", "values": {"static_permittivity": null, "electronic_permittivity": 4.73, "ionic_permittivity": null, "refractive_index": 2.17, "principal_refractive_indices": [2.172, 2.175, 2.175], "birefringence": 0.003, "reflectance_below_the_gap": 0.137, "electronic_polarisability_Å3_per_formula_unit": 23.1, "static_permittivity_tensor": null, "electronic_permittivity_tensor": [[4.73, 0, 0], [0, 4.73, 0], [0, 0, 4.72]], "born_charges_e": [{"site": "Ca1", "mean": 2.36, "tensor": [[2.34, 0, 0], [0, 2.34, 0], [0, 0, 2.4]]}, {"site": "Ca2", "mean": 2.3, "tensor": [[2.3, 0, 0], [0, 2.3, 0], [0, 0, 2.32]]}, {"site": "Mg", "mean": 2.42, "tensor": [[2.45, 0, 0], [0, 2.45, 0], [0, 0, 2.36]]}, {"site": "S1", "mean": -2.34, "tensor": [[-2.36, 0, 0], [0, -2.36, 0], [0, 0, -2.31]]}, {"site": "S2", "mean": -2.4, "tensor": [[-2.42, 0, 0], [0, -2.42, 0], [0, 0, -2.36]]}, {"site": "S3", "mean": -2.32, "tensor": [[-2.3, 0, 0], [0, -2.3, 0], [0, 0, -2.36]]}], "infrared_active_frequencies_cm-1": [46, 100, 130, 177, 195, 207, 256, 264, 274, 339], "permittivity_that_each_adds": null, "other_optical_frequencies_cm-1": [91, 186, 262, 286], "highest_polar_longitudinal_frequency_cm-1": 389}, "structure": {"cell": {"a": 3.965, "c": 11.123}, "sites": [["Ca", "1a", 0, 0, 0], ["Ca", "2h", 0.5, 0.5, 0.2559], ["Mg", "1b", 0, 0, 0.5], ["S", "1c", 0.5, 0.5, 0], ["S", "1d", 0.5, 0.5, 0.5], ["S", "2g", 0, 0, 0.2608]], "relaxed_in": "r²SCAN", "starting_structure": "a calculated one from the Alexandria database"}, "ground_state": {"method": "r²SCAN", "program": "dft", "energy_above_hull_meV_per_atom": 42, "magnetic_order": "none"}, "notes_on_the_results": {"notes": ["The static permittivity is too unsure to count as a result. It rests on a polar vibration so soft, at 46 cm⁻¹, that a small error in the forces would change it by more than a fifth. As calculated, the static permittivity would be 67.9 in the plane of a and b and 12.4 along c, with a mean of 49.4. The polar vibrations' mean frequency, weighted by what each adds and taken over inverse squares, is only roughly 49 cm⁻¹.", "The lowest optical vibration's kinetic energy is 76% Mg and 24% S, and the highest one's 77% S and 16% Ca.", "The structure's symmetry forbids piezoelectricity."]}, "run_times": {"this_property": ["r²SCAN DFPT Γ-point phonons, permittivity and Born charges with their ground state (8 atoms, 100 k-points, further k-points of its own for the field's response): 35 s on 16 vCPUs (Intel Xeon)."]}}